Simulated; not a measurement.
{"formula": "AgCuInGaTe4", "space_group": "I-4", "property": "point defect", "of": {"defect": "Mg on In's site"}, "method": {"name": "HSE06 supercell at one k-point, with the atoms held where r²SCAN+rVV10 left them after a search in PBEsol, and corrected for its size", "program": "VASP 6.6.1, with our DFT code for the band gap and the permittivities, and pydefect 0.10.1 for the correction", "known_error": "Only two deep acceptors' levels were checked, which were 0.06 and 0.13 eV deeper than measured."}, "notes": ["Charges from +1 to −1 were calculated, in a supercell of 48 atoms whose images lie 11.6 Å apart. There, at one mean-value k-point, away from Γ, VASP relaxed eight defect structures with PBEsol, and then, with r²SCAN+rVV10, the best at each charge that the defect held. A relaxation stops, often at its first step in the second functional, once it is predicted to gain under 4 meV more in the first or 8 meV in the second, and that gain is counted. One that runs out of steps may have up to 50 meV left. The size correction (after Kumagai and Oba) uses a static permittivity of 12.8 to 13.4 by axis.", "Only the nearest neighbours are listed, so longer bonds may be left out.", "A shallow level's depth isn't the hybrid's own, since the model takes its mass and permittivity from the study in r²SCAN.", "The remaining notes are on the crystal's structure and ground state.", "r²SCAN+rVV10 puts Cu's and Ag's filled d levels too high, so such a compound's gap is typically 0.6 to 1.1 eV too narrow, and can close.", "With spin–orbit coupling a gap in r²SCAN+rVV10 is usually too narrow, so it needn't be nearer the real one than the gap without."], "caution": "Some of these results are doubtful; see the notes after them.", "structure": {"cell": {"a": 6.256, "c": 12.25}, "sites": [["Ag", "2a", 0, 0, 0], ["Cu", "2c", 0, 0.5, 0.25], ["In", "2d", 0, 0.5, 0.75], ["Ga", "2b", 0, 0, 0.5], ["Te", "8g", 0.2241, 0.2581, 0.3744]], "relaxed_in": "r²SCAN+rVV10", "starting_structure": "a calculated one from the Materials Project"}, "values": {"host_band_gap_eV": 1.1, "stable_charges": [0, -1], "transition_levels": [{"charges": "0/-1", "above_valence_band_eV": 0.03, "below_conduction_band_eV": 1.08, "kind": "shallow acceptor"}]}, "ground_state": {"method": "r²SCAN+rVV10", "program": "our DFT code", "energy_above_hull_meV_per_atom": 5, "magnetic_order": "none"}, "notes_on_the_results": {"notes": ["VASP then ran HSE06 on two of the defect's structures and on the perfect cell, with the atoms held. Those are the states that were stable in r²SCAN or might become so, and the hybrid hasn't tested any other charge. The valence-band top is the perfect cell's highest level, moved by r²SCAN's step from its k-point to the true top, and the gap of 1.1 eV is HSE06's by our DFT code. These values leave out spin–orbit coupling, which narrows the ground state's gap by 0.18 eV.", "As the Fermi level rises through the gap, the defect's charge goes from 0 to −1. (0/−1) is shallow: no deeper state of its hole was found, and a hydrogen-like model with a calculated band mass of 0.31 free-electron masses binds it by roughly 0.025 eV. No positive state was found to be stable in the gap.", "Counting from the valence-band top, the study from r²SCAN+rVV10's energies, in the same gap, has (0/−1) shallow, about 0.025 eV from the valence-band top by a hydrogen-like model.", "At a charge of −1, it has 4 Te at 2.77 Å, where In had 4 Te at 2.81 Å.", "In HSE06 some of the charge is in a band at a charge of 0, so that state is left out.", "These further numbers aren't settled. A state at a charge of 0 isn't counted, since some of the charge is in a band. If it is counted, then by HSE06's own states, at 0 and −1, (0/−1) lies 0.04 eV above the valence-band top. The energy of so spread a hole depends on the cell. At its one k-point, the perfect crystal's highest filled level lies 0.19 eV below the valence-band top, and the hole gains up to 0.09 eV by exchange with itself."]}, "run_times": {"this_property": ["Our DFT code, r²SCAN single point, 2 runs (8 atoms): 13 s (36 k-points) and 27 s (144 k-points) on 4 vCPUs (Intel Xeon Platinum 8488C).", "Our DFT code, r²SCAN single point with band energies, 3 runs (8 atoms): from 14 s (5×5×5 k-mesh, bands at 3 k-points) to 46 s (75 k-points, bands at 4 k-points) on 4 vCPUs, summing to 1.7 min.", "Our DFT code, HSE06 single point with band energies (8 atoms, 75 k-points, bands at 1 k-point): 69 s on 16 vCPUs (Intel Xeon).", "Our DFT code, r²SCAN DFPT Γ-point phonons, permittivity and Born charges with their ground state (8 atoms, 144 k-points, further k-points of its own for the field's response): 2.8 min on 16 vCPUs (Intel Xeon).", "pydefect, finite-size charge corrections, 8 runs: 2 to 5 s each on 4 vCPUs, summing to 27 s.", "Its runs, timed or not, include those on the perfect crystal, and the semilocal search for the defect's structures."]}}